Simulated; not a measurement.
{"series": "Se atoms through sheets with a divacancy", "what_changes": "the sheet", "about": "These values are gathered from the members' own records, and the series may have further members that aren't given here. A pair of members is compared in the methods that have both. The methods disagree on it if two put it in opposite orders, each by more than any stated margin, and it's otherwise too close to tell if one is within that margin. Signs are counted likewise. A percentage is null where the mean size is within the margin. Agreement between methods doesn't show that they're right.", "quantities": [{"quantity": "the barrier for one neutral atom to pass through, from where it lands on the upper face (0 where it falls into the opening; a low one can hide a deep trap, as it leaves out the energy to get away), in eV", "methods_and_checks": ["Plane-wave PAW DFT in VASP 6.6.1, on a neutral, free-standing sheet. r²SCAN+rVV10 (in TaS₂ and NbS₂, rev-vdW-DF2) relaxed the minima and paths, which the learned potential PET-MAD-S 1.6 proposed, and the other functionals are single points at its structures. Energies are static, with no zero-point terms. This kind missed its only measured barrier: r²SCAN+rVV10 gives 4.2 eV for H through flat graphene, four times the 1.0 eV that one lab infers for it (Sun et al., arXiv:1912.09220), perhaps of another process. H's binding to graphene is within 3% of a value inferred from its lifetime on graphite, and Si's bond in graphene's vacancy within 4% of its imaged length. Six of seven observed sites or moments are right. The exception is H on h-BN, which is seen on B in a thin film, and here rests unbonded. Nothing is checked for the chalcogenides, or for a barrier at a defect. The search can miss a lower path or minimum. Two random cases that were searched again, harder and from another seed, gave the same within 1 meV, which is too few to say how often. The cell's size is still untested for atoms. The other functionals are at the main one's lattice constant, so part of their spread is strain. In graphene and h-BN, RPBE gains about 0.8 eV for each Å by which the sheet's bonds lengthen in all, which can be most of a low barrier, and rev-vdW-DF2 a third of that. "], "members": [{"member": "graphene", "note": "In r²SCAN+rVV10 the top lies 4.8 eV under the free atom, so the barrier and any rate are only those of moving between two bound sites, and not of getting free. In r²SCAN+rVV10 the opening holds the atom 4.7 eV more tightly than the perfect sheet's face does, so getting away costs more than passing. At the top the sheet's bonds are 0.13 Å shorter in all than at the landing. By a fit across our cases, that alone raises RPBE+D3(0)'s value by about 0.1 eV, as the sheet isn't at its own lattice constant, so the spread here isn't that of the fully relaxed methods.", "r²SCAN+rVV10": 0.12, "HSE06+D3(BJ)": 0.1, "rev-vdW-DF2": 0.2, "RPBE+D3(0)": 0.27}, {"member": "monolayer h-BN", "note": "In r²SCAN+rVV10 the top lies 5.6 eV under the free atom, so the barrier and any rate are only those of moving between two bound sites, and not of getting free. In r²SCAN+rVV10 the opening holds the atom 5.6 eV more tightly than the perfect sheet's face does, so getting away costs more than passing.", "r²SCAN+rVV10": 0.38, "HSE06+D3(BJ)": 0.37, "rev-vdW-DF2": 0.45, "RPBE+D3(0)": 0.49}], "agreement": {"margin": 0.1, "all methods": {"on_each_member's_sign": {"agree": 1, "disagree": 0, "too_close_to_tell": 1}, "on_each_pair's_order": {"agree": 1, "disagree": 0}}, "HSE06+D3(BJ) against r²SCAN+rVV10": {"on_each_member's_sign": {"agree": 1, "disagree": 0, "too_close_to_tell": 1}, "on_each_pair's_order": {"agree": 1, "disagree": 0}, "mean_difference": -0.015, "mean_absolute_difference_as_percent_of_the_mean_size": 6.0, "mean_absolute_difference_in_changes_between_members_as_percent_of_their_mean_size": 3.8}, "rev-vdW-DF2 against r²SCAN+rVV10": {"on_each_member's_sign": {"agree": 2, "disagree": 0}, "on_each_pair's_order": {"agree": 1, "disagree": 0}, "mean_difference": 0.075, "mean_absolute_difference_as_percent_of_the_mean_size": 30.0, "mean_absolute_difference_in_changes_between_members_as_percent_of_their_mean_size": 3.8}, "RPBE+D3(0) against r²SCAN+rVV10": {"on_each_member's_sign": {"agree": 2, "disagree": 0}, "on_each_pair's_order": {"agree": 1, "disagree": 0}, "mean_difference": 0.13, "mean_absolute_difference_as_percent_of_the_mean_size": 52.0, "mean_absolute_difference_in_changes_between_members_as_percent_of_their_mean_size": 15.4}}}, {"quantity": "the atom's binding energy in the deepest minimum that was found at the opening with the sheet's atoms in their places, from the free atom (positive where it binds), in eV", "methods_and_checks": ["Plane-wave PAW DFT in VASP 6.6.1, on a neutral, free-standing sheet. r²SCAN+rVV10 (in TaS₂ and NbS₂, rev-vdW-DF2) relaxed the minima and paths, which the learned potential PET-MAD-S 1.6 proposed, and the other functionals are single points at its structures. Energies are static, with no zero-point terms. This kind missed its only measured barrier: r²SCAN+rVV10 gives 4.2 eV for H through flat graphene, four times the 1.0 eV that one lab infers for it (Sun et al., arXiv:1912.09220), perhaps of another process. H's binding to graphene is within 3% of a value inferred from its lifetime on graphite, and Si's bond in graphene's vacancy within 4% of its imaged length. Six of seven observed sites or moments are right. The exception is H on h-BN, which is seen on B in a thin film, and here rests unbonded. Nothing is checked for the chalcogenides, or for a barrier at a defect. The search can miss a lower path or minimum. Two random cases that were searched again, harder and from another seed, gave the same within 1 meV, which is too few to say how often. The cell's size is still untested for atoms. The other functionals are at the main one's lattice constant, so part of their spread is strain. In graphene and h-BN, RPBE gains about 0.8 eV for each Å by which the sheet's bonds lengthen in all, which can be most of a low barrier, and rev-vdW-DF2 a third of that. "], "members": [{"member": "graphene", "r²SCAN+rVV10": 4.92, "HSE06+D3(BJ)": 5.16, "rev-vdW-DF2": 4.45, "RPBE+D3(0)": 3.72}, {"member": "monolayer h-BN", "r²SCAN+rVV10": 6.02, "HSE06+D3(BJ)": 6.18, "rev-vdW-DF2": 5.67, "RPBE+D3(0)": 5.17}], "agreement": {"margin": 0.1, "all methods": {"on_each_member's_sign": {"agree": 2, "disagree": 0}, "on_each_pair's_order": {"agree": 1, "disagree": 0}}, "HSE06+D3(BJ) against r²SCAN+rVV10": {"on_each_member's_sign": {"agree": 2, "disagree": 0}, "on_each_pair's_order": {"agree": 1, "disagree": 0}, "mean_difference": 0.2, "mean_absolute_difference_as_percent_of_the_mean_size": 3.7, "mean_absolute_difference_in_changes_between_members_as_percent_of_their_mean_size": 7.3}, "rev-vdW-DF2 against r²SCAN+rVV10": {"on_each_member's_sign": {"agree": 2, "disagree": 0}, "on_each_pair's_order": {"agree": 1, "disagree": 0}, "mean_difference": -0.41, "mean_absolute_difference_as_percent_of_the_mean_size": 7.5, "mean_absolute_difference_in_changes_between_members_as_percent_of_their_mean_size": 10.9}, "RPBE+D3(0) against r²SCAN+rVV10": {"on_each_member's_sign": {"agree": 2, "disagree": 0}, "on_each_pair's_order": {"agree": 1, "disagree": 0}, "mean_difference": -1.02, "mean_absolute_difference_as_percent_of_the_mean_size": 18.7, "mean_absolute_difference_in_changes_between_members_as_percent_of_their_mean_size": 31.8}}}]}